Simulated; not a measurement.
{"formula": "PaNpO6", "space_group": "I4/mmm", "property": "relaxed structure and formation energy", "method": {"name": "r²SCAN", "program": "dft", "known_error": "On compounds of Pa to Cm in our tests, with or without rVV10, it missed over 50 measured formation enthalpies by 0.07 to 0.08 eV per atom and 147 volumes by 2.2% on average."}, "notes": ["A learned potential took the relaxation's first steps, and DFT finished it. No distortion of lower symmetry was looked for, except any that an order of spins or orbitals brings, so the crystal may be unstable against one.", "The values with spin–orbit coupling rest on a further run, with no atom moved. All the others leave it out. With Pa to Cm we haven't tested the coupling's effect on the formation energy against measurement, and it can differ much between functionals and between programs.", "The hull is built from a list of measured and predicted phases of these elements, in the same method. Most of those were relaxed by a learned potential and then loosely by DFT, which in a few left the potential's cell as it was.", "In our tests the cohesive energies of Th to Cm missed by up to 1 eV per atom.", "A label such as O1 counts that element's sites, in the structure's order.", "The formation energy is relative to tetragonal Pa, α-Np and O₂ molecules.", "Few compounds of Pa have been made, so a missing competing phase is likelier than usual.", "Protactinium and neptunium have no stable isotopes, so this crystal is radioactive.", "Its two gaps alone don't show whether spin–orbit coupling has inverted the bands.", "Where empty 5f levels set the gap, that in r²SCAN can be far narrower than a hybrid functional's, and we haven't tested it against measurement.", "With spin–orbit coupling a gap in r²SCAN is usually too narrow, unless the bands are inverted, so it needn't be nearer the real one than the gap without."], "structure": {"cell": {"a": 5.95, "c": 8.374}, "sites": [["Pa", "2a", 0, 0, 0], ["Np", "2b", 0, 0, 0.5], ["O", "4e", 0, 0, 0.2358], ["O", "8h", 0.2721, 0.2721, 0]], "relaxed_in": "r²SCAN", "before_relaxation": {"source": "a calculated one from the Alexandria database", "space_group": "I4/mmm", "cell": {"a": 5.962, "c": 8.388}, "sites": [["Pa", "2a", 0, 0, 0], ["Np", "2b", 0, 0, 0.5], ["O", "4e", 0, 0, 0.2426], ["O", "8h", 0.2676, 0.2676, 0]]}}, "values": {"formation_energy_eV_per_atom": -3.08, "energy_above_hull_meV_per_atom": 91, "cohesive_energy_eV_per_atom": 6.55, "band_gap_eV": 1.01, "gap_is_direct": true, "least_direct_gap_eV": 1.01, "density_g_per_cm3": 6.32, "volume_Å3_per_atom": 18.53, "magnetic_order": "none", "formation_energy_with_spin_orbit_eV_per_atom": -3.132, "band_gap_with_spin_orbit_eV": 0.57, "least_direct_gap_with_spin_orbit_eV": 0.57, "dimensions_of_bonding": 3, "is_polar": false, "nearest_neighbours_Å": {"Np–O": 1.92, "Pa–O": 1.97}, "neighbours": {"Pa": "6 O (2 at 1.97 and 4 at 2.29 Å, the nearest two 180° apart) [PaO₆ octahedron, uneven bonds]", "Np": "6 O (4 at 1.92 and 2 at 2.21 Å) [NpO₆ octahedron, uneven bonds]", "O1": "1 Pa at 1.97 Å and 1 Np at 2.21 Å", "O2": "1 Np at 1.92 Å and 1 Pa at 2.29 Å"}, "lowest_mixture_of_other_formulas": [{"formula": "NpO3", "space_group": "I4/mcm", "share_of_atoms": 0.5, "formation_energy_eV_per_atom": -2.971, "structure_is_by_analogy": true}, {"formula": "Pa2O5", "space_group": "R-3m", "share_of_atoms": 0.438, "formation_energy_eV_per_atom": -3.848, "structure_is_from": "our own calculations"}, {"formula": "O2", "space_group": "C2/m", "share_of_atoms": 0.062, "formation_energy_eV_per_atom": -0.028, "structure_is_from": "the Materials Project"}], "energy_above_that_mixture_meV_per_atom": 91}, "notes_on_the_results": {"notes": ["Through its 6 O, Pa shares corners with 6 Np. Through its 6 O, Np shares corners with 6 Pa.", "No other structure of this formula was found to lie lower.", "No moments survive from a start with parallel spins.", "The band gap is direct, at Γ."]}, "run_times": {"relaxation_and_ground_state": ["The learned potential PET-OMat, first guess at the structure, which DFT may not use (8 atoms): 9 s on 4 vCPUs (Intel Xeon).", "r²SCAN single point, 4 runs (8 atoms): from 7 s (75 k-points) to 43 s (75 k-points, spin-polarised) on 4 vCPUs (Intel Xeon), summing to 81 s.", "r²SCAN relaxation (8 atoms, 5×5×5 k-mesh, 11 steps): 50 s on 4 vCPUs (Intel Xeon).", "r²SCAN single point with band energies, 2 runs (8 atoms, 75 k-points): 5 s (bands at 3 k-points) and 10 s (bands at 59 k-points) on 4 vCPUs (Intel Xeon).", "r²SCAN+SOC single point with band energies (8 atoms, 75 k-points, bands at 9 k-points): 44 s on 4 vCPUs (Intel Xeon).", "r²SCAN+SOC single point with band energies (8 atoms, 75 k-points, with a search for the band edges over many further k-points): 34 s on 16 vCPUs (AMD EPYC).", "Together these used 22 vCPU-minutes."]}}